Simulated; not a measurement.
{"formula": "Y2Ni3IrGa4", "space_group": "P-4m2", "property": "relaxed structure and formation energy", "method": {"name": "r²SCAN", "program": "dft", "known_error": "On alloys and other crystals with few anions or none in our tests, it missed measured formation enthalpies by 0.05 eV per atom and volumes by 1.5% on average. Its competing phases and elements may have used any of our builds. Put on one zero, their energies agreed within 0.13 meV per atom in nine of ten, but about one magnetic run in fifty ended in another state."}, "notes": ["A learned potential took the relaxation's first steps, and DFT finished it. No distortion of lower symmetry was looked for, except any that an order of spins or orbitals brings, so the crystal may be unstable against one.", "The values with spin–orbit coupling rest on a further run, with no atom moved. All the others leave it out.", "The hull is built from a list of measured and predicted phases of these elements, in the same method. Most of those were relaxed by a learned potential and then loosely by DFT, which in a few left the potential's cell as it was.", "In our tests the cohesive energies of 22 transition metals missed by 0.4 eV per atom on average, and a compound carries its elements' errors in proportion.", "The states at the Fermi level are averaged over about 0.1 eV.", "A label such as Ni1 counts that element's sites, in the structure's order.", "The formation energy is relative to hcp Y (ferromagnetic in r²SCAN, unlike the real metal; the moments lower that metal by about 40 meV per Y atom), ferromagnetic fcc Ni, fcc Ir and α-Ga.", "Our list of phases has no other structure of this formula, so none was compared."], "values": {"formation_energy_eV_per_atom": -0.666, "energy_above_hull_meV_per_atom": 19, "cohesive_energy_eV_per_atom": 4.73, "band_gap_eV": 0.0, "states_at_fermi_level_per_eV_per_atom": 0.6, "unenhanced_sommerfeld_coefficient_mJ_per_K2_per_mol_of_atoms": 1.4, "density_g_per_cm3": 8.37, "volume_Å3_per_atom": 16.37, "magnetic_order": "none", "formation_energy_with_spin_orbit_eV_per_atom": -0.664, "band_gap_with_spin_orbit_eV": 0.0, "states_at_fermi_level_with_spin_orbit_per_eV_per_atom": 0.6, "dimensions_of_bonding": 3, "is_polar": false, "nearest_neighbours_Å": {"Ni–Ga": 2.33, "Ir–Ga": 2.44, "Y–Ga": 3.09}, "neighbours": {"Y": "8 Ga (4 at 3.09 and 4 at 3.19 Å), 6 Ni (4 at 3.12 and 2 at 3.21 Å) and 2 Ir at 3.21 Å", "Ni1": "4 Ga at 2.44 Å, 4 Ir at 2.88 Å and 4 Y at 3.21 Å [distorted cuboctahedron]", "Ni2": "5 Ga (1 at 2.33 and 4 at 2.39 Å) and 4 Y at 3.12 Å", "Ir": "4 Ga at 2.44 Å, 4 Ni at 2.88 Å and 4 Y at 3.21 Å [distorted cuboctahedron]", "Ga1 and Ga2": "4 Ni at 2.39 Å, 4 Ga at 2.88 Å and 4 Y at 3.19 Å [distorted cuboctahedron]", "Ga3": "3 Ni (1 at 2.33 and 2 at 2.44 Å), 2 Ir at 2.44 Å and 4 Y at 3.09 Å"}, "shortest_distances_of_other_pairs_Å": {"Ni–Ni": 3.83}, "lowest_mixture_of_other_formulas": [{"formula": "YNi3Ga2", "space_group": "P-62m", "share_of_atoms": 0.525, "formation_energy_eV_per_atom": -0.566, "structure_is_by_analogy": true}, {"formula": "Y2Ir3Ga5", "space_group": "Ibam", "share_of_atoms": 0.25, "formation_energy_eV_per_atom": -0.843, "structure_is_from": "Alexandria"}, {"formula": "YNiGa2", "space_group": "Cmmm", "share_of_atoms": 0.15, "formation_energy_eV_per_atom": -0.708, "structure_is_by_analogy": true}, {"formula": "YIrGa", "space_group": "Pnma", "share_of_atoms": 0.075, "formation_energy_eV_per_atom": -0.944, "structure_is_from": "the Materials Project"}], "energy_above_that_mixture_meV_per_atom": 19}, "structure": {"cell": {"a": 4.071, "c": 9.878}, "sites": [["Y", "2g", 0, 0.5, 0.2508], ["Ni", "1a", 0, 0, 0], ["Ni", "2g", 0, 0.5, 0.6277], ["Ir", "1b", 0.5, 0.5, 0], ["Ga", "1c", 0.5, 0.5, 0.5], ["Ga", "1d", 0, 0, 0.5], ["Ga", "2g", 0, 0.5, 0.8635]], "relaxed_in": "r²SCAN", "before_relaxation": {"source": "a calculated one from the Alexandria database", "space_group": "P-4m2", "cell": {"a": 4.079, "c": 10.106}, "sites": [["Y", "2g", 0, 0.5, 0.2515], ["Ni", "1a", 0, 0, 0], ["Ni", "2g", 0, 0.5, 0.6297], ["Ir", "1b", 0.5, 0.5, 0], ["Ga", "1c", 0.5, 0.5, 0.5], ["Ga", "1d", 0, 0, 0.5], ["Ga", "2g", 0, 0.5, 0.8627]]}}, "notes_on_the_results": {"notes": ["The YNi₃Ga₂ in the mixture lies 14 meV per atom below a measured form, which is in space group P6/mmm (COD 1523637).", "The YNiGa₂ in the mixture lies 14 meV per atom below a measured form, which is in space group Cmcm (COD 1523101).", "No lower state came from starting with parallel or opposed spins."]}, "run_times": {"relaxation_and_ground_state": ["The learned potential PET-OMat, first guess at the structure, which DFT may not use (10 atoms): 11 s on 4 vCPUs (AMD EPYC).", "r²SCAN single point, 10 runs: from 12 s (10 atoms, 216 k-points, light settings) to 45 s (20 atoms, 98 k-points, spin-polarised, light settings) on 4 vCPUs (AMD EPYC), summing to 4.3 min.", "r²SCAN single point, 2 runs (20 atoms, 108 k-points, spin-polarised, light settings): 26 to 28 s each on 16 vCPUs (AMD EPYC).", "r²SCAN relaxation, 2 runs (10 atoms): 11 s (256 k-points, 6 steps) and 19 s (576 k-points, 5 steps) on 16 vCPUs (AMD EPYC).", "r²SCAN single point with band energies (10 atoms, 256 k-points, bands at 148 k-points): 8 s on 16 vCPUs (AMD EPYC).", "r²SCAN single point with density of states (10 atoms, 147 k-points, 1,176-point k-mesh for the density of states): 23 s on 4 vCPUs (AMD EPYC).", "r²SCAN+SOC single point with density of states (10 atoms, 147 k-points, 1,176-point k-mesh for the density of states): 23 s on 16 vCPUs (AMD EPYC).", "Together these used 50 vCPU-minutes."]}}